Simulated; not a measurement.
{"formula": "Hf3PN6", "space_group": "Cmc2_1", "property": "lattice thermal conductivity", "of": {"temperature_K": 300}, "method": {"name": "harmonic phonons by finite displacements in r²SCAN", "program": "Our DFT code for the forces and phonopy 4.13 for the interpolation, with our own scripts for the force constants and sums", "known_error": "In our tests of r²SCAN, 11 of 136 crystals with a measured structure had an imaginary mode, and in 7 crystals whose lowest mode was at 20i to 73i cm⁻¹, VASP's lay within 9 cm⁻¹ of it."}, "notes": ["The electrons are smeared by 0.15 eV, which weakens any anomaly that comes from the Fermi surface.", "In a metal an imaginary mode can depend on the functional: in our test on a compound without moments, one of about 70i cm⁻¹ in r²SCAN was a real 75 in PBEsol.", "The k-points can move a metal's low modes far: in our tests a denser mesh raised one by half in one metal, and made a large imaginary one real in another.", "Wavevectors q are in the reciprocal axes of the conventional cell.", "The values leave out spin–orbit coupling."], "caution": "Some of these results are doubtful; see the notes after them.", "structure": {"cell": {"a": 8.611, "b": 10.758, "c": 4.886}, "sites": [["Hf", "4a", 0, 0.1068, 0], ["Hf", "8b", 0.187, 0.392, 0.0475], ["P", "4a", 0, 0.3035, 0.5927], ["N", "4a", 0, 0.2891, 0.2629], ["N", "4a", 0, 0.4467, 0.7186], ["N", "8b", 0.1514, 0.2392, 0.7415], ["N", "8b", 0.1604, 0.0121, 0.2845]], "relaxed_in": "r²SCAN", "starting_structure": "a calculated one from the Alexandria database"}, "values": {"conductivity_W_per_m_K": null}, "ground_state": {"method": "r²SCAN", "program": "our DFT code", "energy_above_hull_meV_per_atom": 74, "magnetic_order": "none"}, "notes_on_the_results": {"notes": ["No conductivity was calculated, since the Boltzmann equation needs every phonon to be real.", "The imaginary modes weren't calculated again with more k-points, although too few can make one where the bands are steep.", "There are imaginary modes at 3 of the 6 wavevectors that were calculated. The lowest calculated mode is 185i cm⁻¹ at q = (0, 0, 1/2). It has 56% of its kinetic energy on Hf and 44% on N. N moves furthest. So the crystal, as calculated, would distort at 0 K, unless zero-point motion prevents it. Heat can make such a structure stable, which harmonic phonons can't show."]}, "run_times": {"this_property": ["Our DFT code, r²SCAN single point (20 atoms, 192 k-points): 91 s on 4 vCPUs (Intel Xeon).", "Our DFT code, r²SCAN single point, 145 runs: from 25 s (20 atoms, 192 k-points) to 2.3 min (40 atoms, 96 k-points) on 16 vCPUs, summing to 3.2 h.", "phonopy, phonon spectrum and thermal properties from given force constants (20 atoms): 2 s on 4 vCPUs (AMD EPYC).", "phonopy, phonon density of states from given force constants (20 atoms): 2 s on 4 vCPUs (AMD EPYC).", "Together these used 52 vCPU-hours."]}}